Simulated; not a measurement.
{"formula": "N2H9InP2O8", "space_group": "Fdd2", "property": "electric field gradients and quadrupole couplings", "method": {"name": "r²SCAN", "program": "dft", "known_error": "In our tests on 74 crystals, 83 quadrupole couplings of various elements lay typically 10% from the measured ones, and within 25% four times in five, though small ones can be far off."}, "notes": ["The gradients are for atoms at rest. Vzz is the tensor's principal value of largest size. A coupling is the size of eQVzz/h, for the isotope's tabulated quadrupole moment Q (Stone, IAEA, INDC(NDS)-0833, 2021). A site's number counts its element's sites in the structure's order.", "Spin–orbit coupling is left out, which can move the gradients at and beside In. In our tests it moved some heavy elements' by next to nothing, and Bi's in Bi₂Se₃ by over half.", "Our tests had no ²H, and no ¹⁴N in a molecule. Where water or a CH₃, NH₃ or NH₄ group turns, a measured coupling is an average, and can be far smaller.", "The remaining notes are on the crystal's structure and ground state.", "The gap in r²SCAN is typically 20 to 30% too narrow, by our tests."], "structure": {"cell": {"a": 9.055, "b": 17.662, "c": 9.842}, "sites": [["N", "16b", 0.0759, 0.101, 0], ["H", "8a", 0, 0, 0.7196], ["H", "16b", 0.0233, 0.3743, 0.5242], ["H", "16b", 0.0739, 0.0763, 0.905], ["H", "16b", 0.1606, 0.1395, -0.0059], ["H", "16b", 0.1474, 0.3107, 0.3232], ["In", "8a", 0, 0, 0.3567], ["P", "16b", 0.0339, 0.2989, 0.8758], ["O", "16b", 0.019, 0.1218, 0.3393], ["O", "16b", 0.0775, 0.2522, 0.751], ["O", "16b", 0.0806, 0.0538, 0.7248], ["O", "16b", 0.0905, 0.247, 0.4444]], "relaxed_in": "r²SCAN", "starting_structure": "a calculated one from the Materials Project"}, "values": {"sites": {"N": {"Vzz_1e21_V_per_m2": -0.81, "asymmetry": 0.44, "isotope": "14N", "quadrupole_coupling_size_MHz": 0.4, "highest_NQR_line_MHz": 0.344}, "H1": {"Vzz_1e21_V_per_m2": 0.42, "asymmetry": 0.13, "isotope": "2H", "quadrupole_coupling_size_MHz": 0.029, "highest_NQR_line_MHz": 0.023}, "H2": {"Vzz_1e21_V_per_m2": 2.93, "asymmetry": 0.03, "isotope": "2H", "quadrupole_coupling_size_MHz": 0.203, "highest_NQR_line_MHz": 0.153}, "H3": {"Vzz_1e21_V_per_m2": 2.74, "asymmetry": 0.02, "isotope": "2H", "quadrupole_coupling_size_MHz": 0.189, "highest_NQR_line_MHz": 0.143}, "H4": {"Vzz_1e21_V_per_m2": 2.9, "asymmetry": 0.02, "isotope": "2H", "quadrupole_coupling_size_MHz": 0.201, "highest_NQR_line_MHz": 0.151}, "H5": {"Vzz_1e21_V_per_m2": 2.38, "asymmetry": 0.01, "isotope": "2H", "quadrupole_coupling_size_MHz": 0.164, "highest_NQR_line_MHz": 0.124}, "In": {"Vzz_1e21_V_per_m2": 4.23, "asymmetry": 0.01, "Vzz_axis": "at 81° to its shortest bond (to O)", "isotope": "115In", "quadrupole_coupling_size_MHz": 78.9, "highest_NQR_line_MHz": 13.1}, "P": {"Vzz_1e21_V_per_m2": 1.64, "asymmetry": 0.75}, "O1": {"Vzz_1e21_V_per_m2": 10.3, "asymmetry": 0.3, "isotope": "17O", "quadrupole_coupling_size_MHz": 6.39, "highest_NQR_line_MHz": 1.88}, "O2": {"Vzz_1e21_V_per_m2": 10.1, "asymmetry": 0.23, "isotope": "17O", "quadrupole_coupling_size_MHz": 6.27, "highest_NQR_line_MHz": 1.86}, "O3": {"Vzz_1e21_V_per_m2": 9.31, "asymmetry": 0.57, "isotope": "17O", "quadrupole_coupling_size_MHz": 5.76, "highest_NQR_line_MHz": 1.64}, "O4": {"Vzz_1e21_V_per_m2": 10.0, "asymmetry": 0.3, "isotope": "17O", "quadrupole_coupling_size_MHz": 6.2, "highest_NQR_line_MHz": 1.83}}}, "ground_state": {"method": "r²SCAN", "program": "dft", "energy_above_hull_meV_per_atom": 0, "magnetic_order": "none"}, "notes_on_the_results": {"notes": ["Among the atoms of In, Vzz lies along 2 different directions.", "By Löwdin's projections, In's p orbital along the axis of Vzz holds 0.36 electrons, and the two across it 0.38 each on average. These counts move charge from anions to cations, so they compare only between sites with like neighbours, and to about 0.03 electron. In our tests an imbalance of under 0.2 electron followed the gradient poorly."]}, "run_times": {"this_property": ["r²SCAN single point with electric field gradients (44 atoms, 135 k-points): 15 s on 16 vCPUs (AMD EPYC).", "r²SCAN single point (44 atoms, 135 k-points): 23 s on 16 vCPUs (AMD EPYC).", "Together these used 10 vCPU-minutes."]}}